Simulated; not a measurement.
{"formula": "Bi2I4O13", "space_group": "P2_12_12_1", "property": "the gap and the moments in a hybrid functional", "method": {"name": "a hybrid functional, starting from the crystal as relaxed in r²SCAN", "program": "dft", "settings": {"hybrid": "r2SCAN0"}, "run_in": "r²SCAN0", "as_run": ["The DFT code calculated the crystal as relaxed in r²SCAN, with no atom moved, in r²SCAN0, which has 25% exact exchange at every range, with the rest of exchange and correlation from r²SCAN."], "in_general": "Bands and any moments are made self-consistent in the hybrid from the ground state's magnetic order, with atoms held and without spin–orbit coupling. The less a crystal screens, the more exact exchange it needs. In our tests against 125 nonmagnetic solids' measured gaps, HSE06 was mostly nearer where PBE0 gave under 5 eV, which averaged 0.5 too wide. PBE0 was nearer above. Beyond 6.5 eV both fell short. The DFT code gives the levels and the moments, and our own scripts find the band edges among them.", "caveats": ["Spin–orbit coupling, which is left out, may narrow this gap. In our tests on 266 insulators with bismuth, pooled over methods from PBE and r²SCAN to hybrids and G₀W₀, it took 0.45 eV off the gap in the median, and up to 1.7."]}, "notes": ["The DFT code calculated the crystal as relaxed in r²SCAN, with no atom moved, in r²SCAN0, which has 25% exact exchange at every range, with the rest of exchange and correlation from r²SCAN."], "values": {"band_gap_by_r²SCAN0_in_eV": 5.47}, "structure": {"cell": {"a": 5.763, "b": 12.386, "c": 16.952}, "sites": [["Bi", "4a", 0.2115, 0.1535, 0.174], ["Bi", "4a", 0.2317, 0.5127, 0.2031], ["I", "4a", 0.0607, 0.1409, 0.9694], ["I", "4a", 0.1172, 0.5485, 0.9272], ["I", "4a", 0.1839, 0.8286, 0.2368], ["I", "4a", 0.2377, 0.8334, 0.9099], ["O", "4a", 0.0257, 0.0695, 0.3968], ["O", "4a", 0.0384, 0.5076, 0.5588], ["O", "4a", 0.0408, 0.6324, 0.4263], ["O", "4a", 0.0619, 0.1673, 0.5574], ["O", "4a", 0.0787, 0.5358, 0.8203], ["O", "4a", 0.094, 0.9446, 0.5509], ["O", "4a", 0.087, 0.3307, 0.2028], ["O", "4a", 0.0902, 0.8465, 0.8145], ["O", "4a", 0.1012, 0.2897, 0.39], ["O", "4a", 0.0908, 0.9829, 0.2239], ["O", "4a", 0.1068, 0.1528, 0.8147], ["O", "4a", 0.1322, 0.6671, 0.2633], ["O", "4a", 0.1923, 0.717, 0.5606]], "relaxed_in": "r²SCAN", "starting_structure": "a measured one from the Crystallography Open Database"}, "notes_on_the_results": {"notes": ["Band gap (r²SCAN0): 5.47 eV, direct, at Γ. The valence bands are as high at the zone-boundary point k = (0.5, 0, 0.5), to within 0.01 eV. Spin–orbit coupling, which is left out, may narrow this gap. In our tests on 266 insulators with bismuth, pooled over methods from PBE and r²SCAN to hybrids and G₀W₀, it took 0.45 eV off the gap in the median, and up to 1.7. r²SCAN's own gap is 3.62 eV, and direct. Here k is in the reciprocal axes of the conventional cell."]}, "run_times": {"this_calculation": ["r²SCAN0 single point with band energies (76 atoms, 4 k-points, bands at 7 k-points): 13 min on 32 vCPUs (AMD EPYC)."]}}